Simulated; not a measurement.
{"formula": "BaZn2Al2", "space_group": "I4/mmm", "property": "surface energy and work function", "of": {"face": "(1 0 1)", "termination": "Zn, with Al at 0.53 Å beneath it as cut"}, "method": {"name": "r²SCAN on a slab", "program": "dft", "known_error": "In our r²SCAN tests, work functions were 0.2 eV too low on average and up to 0.7 (37 faces of 16 crystals), and five elements' mean surface energies within 21% of measurement; compounds' are untested."}, "notes": ["The surface stress is rough: in our test on one face of a metal, it went from 0.8 to 1.9 N/m with the mesh and the thickness.", "The slab is bare and stoichiometric. A learned potential (PET-OMat) chose its cut and starting positions, from which r²SCAN relaxed it. A reconstruction may have been missed, and no other thickness was tried."], "structure": {"cell": {"a": 4.362, "c": 11.664}, "sites": [["Ba", "2a", 0, 0, 0], ["Zn", "4e", 0, 0, 0.3798], ["Al", "4d", 0, 0.5, 0.25]], "relaxed_in": "r²SCAN", "starting_structure": "a calculated one from the Open Quantum Materials Database", "slab": {"atoms": 20, "thickness_A": 16.3, "surface_cell": {"a": 4.36, "b": 6.6, "gamma": 109.3}}}, "values": {"surface_energy_J_per_m2": 0.9, "work_function_eV": 3.91, "tensile_surface_stress_averaged_over_directions_N_per_m": 0.0, "outer_atoms_move_out_from_slab_middle_A": {"Zn": -0.05}}, "ground_state": {"method": "r²SCAN", "program": "dft", "energy_above_hull_meV_per_atom": 3, "magnetic_order": "none"}, "notes_on_the_results": {"notes": ["The cut breaks 14.7 Ba–Zn (3.39 Å), 7.4 Al–Al (3.08 Å), 7.4 Ba–Al (3.64 Å), 7.4 Zn–Al (2.66 Å) and 3.7 Zn–Zn (2.80 Å) bonds per nm², for the two new faces together.", "Another cut of this face gives 0.96 J/m²."]}, "run_times": {"this_property": ["The learned potential PET-OMat, first guess at the structure, which DFT may not use (5 atoms): 8 s on 4 vCPUs (AMD EPYC).", "The learned potential PET-OMat, screening and relaxations of candidate slabs, 3 runs (at most 112 atoms): from 25 s (1 face) to 2.2 min (13 faces) on 16 vCPUs, summing to 3.0 min.", "r²SCAN relaxation in a fixed cell, 5 runs (cell with vacuum): from 26 s (15 atoms, 81 k-points, 4 steps) to 92 s (40 atoms, 30 k-points, 4 steps) on 16 vCPUs (Intel Xeon), summing to 5.4 min.", "r²SCAN single point, 7 runs: from 23 s (10 atoms, 972 k-points) to 2.2 min (40 atoms, 63 k-points, cell with vacuum) on 16 vCPUs (Intel Xeon), summing to 6.7 min.", "r²SCAN single point, 3 runs (5 atoms): from 29 s (2,028 k-points) to 48 s (1,944 k-points) on 4 vCPUs (AMD EPYC), summing to 1.9 min.", "Together these used 4.1 vCPU-hours.", "These runs were for 5 cuts of its faces together."]}}